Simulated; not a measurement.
{"formula": "Y2Pd3Si2", "space_group": "C2/m", "property": "Bader charges", "method": {"name": "r²SCAN, with Bader's analysis of the density", "program": "our DFT code", "known_error": "In our tests on over 100 crystals, our DFT code's and VASP's mean charges of an element differed by 0.01 e in the median, and by about 0.3 e at most, in perchlorates, where our DFT code's match a calculation with all the electrons."}, "notes": ["Sites are numbered by element in the order of the structure's list, and are given only where an element's atoms differ by 0.05 e or more.", "A Bader charge is not an oxidation state: in a salt it's usually smaller, and in an alloy it also counts how the atoms share the space.", "Our own script averages the atoms' charges, and gives any maximum of the density on a bond between two like atoms of a non-metal or metalloid to those atoms.", "Electrons between the atoms, as in an electride, count as an atom's unless the density has a maximum there."], "values": {"mean_charges_e": {"Y": 1.68, "Pd": -0.9, "Si": -0.34}, "charges_of_unlike_sites_e": {"Pd1": -0.84, "Pd2": -0.93}, "mean_basin_volumes_Å3": {"Y": 15.3, "Pd": 20.4, "Si": 17.5}}, "structure": {"cell": {"a": 10.268, "b": 3.89, "c": 6.963, "beta": 114.51}, "sites": [["Y", "4i", 0.3667, 0, 0.2318], ["Pd", "2a", 0, 0, 0], ["Pd", "4i", 0.13, 0, 0.435], ["Si", "4i", 0.3493, 0, 0.7805]], "relaxed_in": "r²SCAN", "starting_structure": "a calculated one from the Alexandria database"}, "ground_state": {"method": "r²SCAN", "program": "our DFT code", "energy_above_hull_meV_per_atom": 77, "magnetic_order": "none"}, "run_times": {"this_property": ["Our DFT code, r²SCAN single point with Bader charges (7 atoms, 756 k-points): 10 s on 16 vCPUs (AMD EPYC)."]}}